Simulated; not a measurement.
{"formula": "CaInSb", "space_group": "Cmcm", "property": "optical response and colour of a metal", "method": {"name": "r²SCAN+rVV10", "program": "dft", "known_error": "In our tests on 21 metals, its reflectance near 633 nm missed the measured one by 4 percentage points in the median, but by 19 to 28 in copper, TiN and AuAl₂, and in an earlier test by 38 in VN."}, "notes": ["The spectrum is that of independent particles, without local fields or spin–orbit coupling. The free electrons' damping isn't calculated, but taken as 0.1 eV. The transitions between bands are smeared by 0.1 eV, and their lifetimes, which would smooth peaks and dips, are left out.", "A reflectance is a flat surface's at normal incidence, and the colour is that of its mirror reflection in daylight. They and ε are means over polarisations. The film is free-standing and has that mean ε, and the sunlight is AM1.5G. The sphere is far smaller than the wavelength, and a value for a range is a mean over photon energy."], "caution": "Some of these results are doubtful; see the notes after them.", "structure": {"cell": {"a": 4.26, "b": 17.456, "c": 4.955}, "sites": [["Ca", "4c", 0, 0.1674, 0.25], ["In", "4c", 0, 0.9627, 0.25], ["Sb", "4c", 0, 0.349, 0.25]], "relaxed_in": "r²SCAN+rVV10", "starting_structure": "a calculated one from the Alexandria database"}, "values": {"unscreened_plasma_energy_of_free_electrons_eV": null, "polarisation_of_plasmon_and_onset": "none, as they are those of the mean ε", "lowest_plasmon_eV": null, "interband_onset_eV": null, "reflectance_percent": {"450 nm": 51, "550 nm": 46, "633 nm": 41, "650 nm": 41}, "permittivity_at_633_nm": {"ε1": 19, "ε2": 7.5}, "interband_ε2": {"0.5 eV": 2.0, "0.75 eV": 1.9, "1 eV": 1.9, "1.25 eV": 3.9, "1.5 eV": 4.5, "2 eV": 8.0, "3 eV": 21, "5 eV": 6.7}, "colour_CIELAB": {"L*": 73, "a*": -3, "b*": -6, "C*": 7}, "sunlight_absorbed_by_an_opaque_piece_percent": 59, "daylight_through_a_10_nm_film_percent": 26, "width_of_hyperbolic_range_eV": 0.0, "absorption_of_a_small_sphere_in_water_um2_per_um3": {"400 to 700 nm": 6.9, "700 to 1350 nm": 1.7}, "mean_interband_ε2_from_800_to_2500_nm": 2.8}, "ground_state": {"method": "r²SCAN+rVV10", "program": "dft", "energy_above_hull_meV_per_atom": 0, "magnetic_order": "none"}, "notes_on_the_results": {"notes": ["In this method it is a semimetal, whose few free carriers depend on how the Fermi level is smeared. Their plasma energy comes out about 1.1 eV (0.7 along a, 0.9 along b and 1.6 along c), which is too rough to count as a value, and the plasmon gets none either.", "Up to 8 eV, the mean ε₂ of the transitions between bands has a local peak of 24 at 2.6 eV. It is already over 1 at 0.3 eV, the lowest energy that is looked at, so no onset is given.", "At 633 nm, depending on the polarisation, it reflects 44% along a, 43% along b and 36% along c, a contrast of 7 points by the unrounded values.", "The absorption of a small sphere of it in water has no strong, clear peak between 0.5 and 5 eV, but rises to 79 μm² per μm³ by 5 eV. The sphere's plasmon needs ε₁ near −3.5 and a small ε₂.", "From 3.12 eV to 4.00 eV, ε₁ is negative for one polarisation and positive for another, and that is the widest of several such stretches. But to count as hyperbolic it has to be larger in size than ε₂ in both, and no such range is 0.05 eV wide. Within that stretch it comes nearest at 3.68 eV, where ε is −2.2 + 11i along a, 0.57 + 14i along b and 1.2 + 11i along c."]}, "run_times": {"this_property": ["r²SCAN+rVV10 single point with independent-particle optics (6 atoms, 336 k-points, 60 empty bands): 12 min on 4 vCPUs (AMD EPYC)."]}}